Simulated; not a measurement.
{"formula": "MoTeSe", "space_group": "R3m", "property": "lattice thermal conductivity", "of": {"temperature_K": 600}, "method": {"name": "the phonons' Boltzmann equation with three-phonon, four-phonon and isotope scattering, and wave-like tunnelling between branches, on forces from r²SCAN+rVV10", "program": "Our DFT code, phono3py 4.13 and FourPhonon 1.3, with our own scripts for the force constants", "known_error": "In our test of r²SCAN+rVV10 near 300 K on 14 crystals of layers or chains, and none of molecules, it was typically a factor of 1.4 from the measured value, and mostly too high."}, "notes": ["Te and Se are ordered here on sites with like surroundings, over which a real sample may mix them at random. The conductivity is the ordered model's. Scattering by disorder is left out, so the disordered alloy's may be several times lower, above all where it mixes unlike masses.", "The conductivity is a mean over directions, for the perfect lattice as it is at 0 K, whether or not that survives to this temperature.", "The force constants were fitted to the forces in 128 randomly displaced supercells, with Born charges found by perturbation theory in our DFT code with r²SCAN.", "Across weak bonds the value is the least sure: in three layered crystals, other random supercells moved it by 11 to 24%, and the ratio of the best direction to the worst by up to 37%.", "The strongest bonds set the cubic forces' share, which says little of a loosely held atom.", "The carriers' medians are weighted by the heat that each mode carries, and that of the free path needn't be the product of the other two. These medians follow whichever modes still carry the heat, so more scattering can raise them.", "The carriers' speed along a direction is only its part that way, and the figures that name no direction are of the mean.", "Branches are counted from the lowest at each wavevector.", "The phonons' mesh has 4,761 wavevectors, and a listed mode's share of the heat is that of all its equivalent wavevectors together. The modes nearest Γ also stand for the longer waves that the mesh misses, so their shares, and those of the lowest frequencies, depend on the mesh.", "The grains' walls are taken to scatter every phonon. The values by axis within one grain include tunnelling.", "Wavevectors q are in the reciprocal axes of the conventional cell.", "The values leave out spin–orbit coupling.", "The remaining notes are on the crystal's structure and ground state.", "Without spin–orbit coupling, a narrow gap in r²SCAN+rVV10 of a compound of Sb, Te, Hg or Tl can be too wide as well as too narrow."], "caution": "Some of these results are doubtful; see the notes after them.", "structure": {"cell": {"a": 3.426, "c": 20.349}, "sites": [["Mo", "3a", 0, 0, 0], ["Te", "3a", 0, 0, 0.4245], ["Se", "3a", 0, 0, 0.2547]], "relaxed_in": "r²SCAN+rVV10", "starting_structure": "a calculated one from the Open Quantum Materials Database"}, "values": {"conductivity_W_per_m_K": 11, "conductivity_by_axis_W_per_m_K": {"a": 16, "b": 16, "c": 1.1}, "isotopically_pure_conductivity_W_per_m_K": 11, "conductivity_in_100_nm_grains_W_per_m_K": 6.7, "conductivity_by_axis_within_one_100_nm_grain_W_per_m_K": {"a": 9.7, "b": 9.7, "c": 0.6}, "frequency_below_which_heat_is_carried_in_100_nm_grains_cm-1": {"50%": 69, "90%": 117}, "percent_of_heat_by_the_lowest_three_branches_in_100_nm_grains": 93, "lattice_thermal_diffusivity_mm2_per_s": 6.2, "isochoric_heat_capacity_MJ_per_m3_K": 1.77, "heat_carriers": {"median_free_path_nm": 50, "median_speed_km_per_s": 2.5, "median_lifetime_ps": 15, "percent_of_heat_capacity_that_carries_half_the_heat": 3.0}, "heat_carriers_along_the_best_direction": {"median_speed_km_per_s": 2.1, "median_lifetime_ps": 14, "percent_of_heat_capacity_that_carries_half_the_heat": 2.0}, "heat_carriers_along_the_worst_direction": {"median_speed_km_per_s": 1.1, "median_lifetime_ps": 54, "percent_of_heat_capacity_that_carries_half_the_heat": 0.16}, "frequency_below_which_heat_is_carried_cm-1": {"50%": 58, "90%": 107}, "percent_of_heat_by_frequency_cm-1": {"0 to 20": 5, "20 to 40": 24, "40 to 60": 25, "60 to 80": 18, "80 to 100": 15, "100 to 120": 7, "120 to 140": 2, "over 140": 4}, "percent_of_heat_by_branch": {"1": 27, "2": 31, "3": 38, "4": 1, "5": 1, "6": 1, "7 to 9": 1}, "modes_that_carry_the_most_heat": [{"branch": 3, "at": "q = (1/23, 0, 0)", "equivalent_wavevectors": 6, "frequency_cm-1": 23, "speed_km_per_s": 4.6, "lifetime_ps": 100, "percent_of_heat": 3.0}, {"branch": 3, "at": "q = (0, 1/23, 1/3)", "equivalent_wavevectors": 6, "frequency_cm-1": 24, "speed_km_per_s": 4.2, "lifetime_ps": 110, "percent_of_heat": 2.5}, {"branch": 3, "at": "q = (1/23, 1/23, 1/3)", "equivalent_wavevectors": 12, "frequency_cm-1": 40, "speed_km_per_s": 4.2, "lifetime_ps": 59, "percent_of_heat": 2.2}, {"branch": 3, "at": "q = (1/23, 0, 1/3)", "equivalent_wavevectors": 6, "frequency_cm-1": 25, "speed_km_per_s": 4.2, "lifetime_ps": 63, "percent_of_heat": 1.5}, {"branch": 3, "at": "q = (1/23, 1/23, 0)", "equivalent_wavevectors": 6, "frequency_cm-1": 39, "speed_km_per_s": 4.4, "lifetime_ps": 68, "percent_of_heat": 1.4}, {"branch": 2, "at": "q = (1/23, 0, 0)", "equivalent_wavevectors": 6, "frequency_cm-1": 14, "speed_km_per_s": 2.8, "lifetime_ps": 120, "percent_of_heat": 1.2}, {"branch": 3, "at": "q = (1/23, 1/23, 2/3)", "equivalent_wavevectors": 12, "frequency_cm-1": 42, "speed_km_per_s": 3.9, "lifetime_ps": 38, "percent_of_heat": 1.1}, {"branch": 2, "at": "q = (1/23, 0, 1/3)", "equivalent_wavevectors": 6, "frequency_cm-1": 15, "speed_km_per_s": 2.4, "lifetime_ps": 96, "percent_of_heat": 0.8}], "heat_capacity_weighted_anharmonic_linewidth_percent_of_frequency": 0.8, "cubic_forces_at_classical_thermal_displacements_percent_of_harmonic": 18, "four_phonon_percent_of_heat_carrying_phonons_scattering": 5, "tunnelling_percent_of_conductivity": 0}, "ground_state": {"method": "r²SCAN+rVV10", "program": "our DFT code", "energy_above_hull_meV_per_atom": 25, "magnetic_order": "none"}, "repeats": [{"of": "the phonons' Boltzmann equation", "report": ["Lattice thermal conductivity at 600 K: 11.0 W/(m K), as a mean over directions. phono3py solved the phonons' Boltzmann equation with three-phonon and isotope scattering, and FourPhonon's rates of four-phonon scattering. The force constants were fitted to the forces of VASP's r²SCAN+rVV10 in 128 randomly displaced supercells, with Born charges found by perturbation theory in our DFT code with r²SCAN. VASP repeated the displaced supercells, on our DFT code's structure, and its restoring forces differ by 0.3%. The whole fit was made again, to its forces alone.", "It is 15.8 in the plane of a and b, and 1.18 along c. Across weak bonds the value is the least sure: in three layered crystals, other random supercells moved it by 11 to 24%, and the ratio of the best direction to the worst by up to 37%.", "The heat capacity is 1.77 MJ/(m³ K). In displacements as large as classical thermal motion's, the cubic forces are 18% of the harmonic ones. The strongest bonds set that figure, which says little of a loosely held atom. Over all the modes, most of which carry little heat, the phonons' widths are on average 0.8% of their frequencies. Four-phonon collisions make 5% of the scattering of those that carry the heat.", "Half of the heat is carried by phonons below 58 cm⁻¹, and nine tenths below 108, in a spectrum that reaches 322 and whose widest gap runs from 206 to 248. Half is carried by free paths of over 48 nm, in modes that hold 3.1% of the heat capacity. Half is carried by phonons that are faster than 2.5 km/s, and half by those that live longer than 15 ps. These medians follow whichever modes still carry the heat, so more scattering can raise them. Those figures are of the mean over directions. In the worst one, half of the heat is carried by modes that hold 0.15% of the heat capacity, and the carriers' velocities have a median component that way of 1.1 km/s, and their lifetimes a median of 53 ps. In the best, those are 2.0%, 2.1 km/s and 14 ps.", "It would be 7% higher without four-phonon scattering, 3% higher with one isotope of each element, and 17% lower by relaxation times, which treat every collision as resisting the flow. Tunnelling between modes gives under 0.5% of it. Our own correction for the longest sound waves, which phono3py's mesh samples poorly, gives 5% of it. In grains of 100 nm, whose walls scatter every phonon, it is 6.69 W/(m K), or 61% as much.", "Any Born charges are our DFT code's, and the same programs solved the Boltzmann equation for both."], "run_times": {"this_calculation": ["phono3py and FourPhonon, phonon Boltzmann transport with three-phonon scattering and randomly sampled four-phonon processes, after a fit of force constants to given forces (3 atoms, 4,761 three-phonon q-points): 3.5 min on 16 vCPUs (AMD EPYC)."]}}], "notes_on_the_results": {"notes": ["The conductivity would be 6% higher without four-phonon scattering, and 17% lower in the relaxation-time approximation.", "Our own correction for the longest sound waves, which phono3py's mesh samples poorly, gives 5% of the conductivity.", "By the fitted force constants, the lowest optical mode at Γ is 139 cm⁻¹, moving the atoms mostly perpendicular to c, with 50% of its kinetic energy on Te and 45% on Se; and the lowest mode of the waves that double the cell, at q = (0, 0, 3/2), is 23 cm⁻¹, moving the atoms mostly perpendicular to c, with 43% of its kinetic energy on Te, 32% on Mo and 26% on Se. Under 40 cm⁻¹ the fit can be off by tens of cm⁻¹, and can hide a weak instability. A mode can be low because its atoms are heavy, so these shares needn't show which atom is held most loosely.", "A separate calculation of its harmonic spectrum, by frozen waves, found no imaginary mode at its own wavevectors."]}, "run_times": {"this_property": ["Our DFT code, r²SCAN+rVV10 single point, 56 runs: from 9 s (24 atoms, 18 k-points) to 20 s (30 atoms, 3×3×3 k-mesh) on 16 vCPUs (AMD EPYC), summing to 11 min.", "Our DFT code, r²SCAN+rVV10 single point, 76 runs: from 15 s (18 atoms, 12 k-points) to 30 s (30 atoms, 2×2×2 k-mesh) on 4 vCPUs (AMD EPYC), summing to 28 min.", "Our DFT code, r²SCAN DFPT permittivity and Born charges with their ground state (3 atoms, 432 k-points, further k-points of its own for the field's response): 22 s on 4 vCPUs (AMD EPYC).", "phono3py and FourPhonon, phonon Boltzmann transport with three-phonon scattering and randomly sampled four-phonon processes, after a fit of force constants to given forces (3 atoms, 4,761 three-phonon q-points): 2.9 min on 16 vCPUs (AMD EPYC)."]}}